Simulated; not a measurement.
{"formula": "CsRbSrF4", "space_group": "I4mm", "property": "Bader charges", "method": {"name": "r²SCAN, with Bader's analysis of the density", "program": "our DFT code", "known_error": "In our tests on over 100 crystals, our DFT code's and VASP's mean charges of an element differed by 0.01 e in the median, and by about 0.3 e at most, in perchlorates, where our DFT code's match a calculation with all the electrons."}, "notes": ["A Bader charge is not an oxidation state: in a salt it's usually smaller, and in an alloy it also counts how the atoms share the space.", "Our own script averages the atoms' charges, and gives any maximum of the density on a bond between two like atoms of a non-metal or metalloid to those atoms.", "The remaining notes are on the crystal's structure and ground state.", "The gap of a halide in r²SCAN is typically 25 to 35% too narrow, by our tests."], "values": {"mean_charges_e": {"Cs": 0.9, "Rb": 0.91, "Sr": 1.68, "F": -0.87}, "mean_basin_volumes_Å3": {"Cs": 37.0, "Rb": 28.8, "Sr": 16.1, "F": 18.8}}, "structure": {"cell": {"a": 4.711, "c": 14.573}, "sites": [["Cs", "2a", 0, 0, 0], ["Rb", "2a", 0, 0, 0.2939], ["Sr", "2a", 0, 0, 0.648], ["F", "2a", 0, 0, 0.4823], ["F", "2a", 0, 0, 0.8106], ["F", "4b", 0, 0.5, 0.1538]], "relaxed_in": "r²SCAN", "starting_structure": "a calculated one from the Alexandria database"}, "ground_state": {"method": "r²SCAN", "program": "our DFT code", "energy_above_hull_meV_per_atom": 47, "magnetic_order": "none"}, "notes_on_the_results": {"notes": ["The basins leave out 3% of the cell, where the density is under 0.001 electrons per bohr³."]}, "run_times": {"this_property": ["Our DFT code, r²SCAN single point with Bader charges (7 atoms, 243 k-points): 17 s on 4 vCPUs (Intel Xeon)."]}}